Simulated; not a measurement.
{"formula": "BaFeO3", "space_group": "P6_3/mmc", "property": "electric field gradients and quadrupole couplings", "method": {"name": "r²SCAN+U (U = 2.5 eV on Fe)", "program": "dft", "known_error": "In our tests on 74 crystals, none a known magnet or with a U, 83 quadrupole couplings lay typically 10% from the measured ones, but small ones can be far off, and in four salts with nearly degenerate d orbitals Fe's Mössbauer splittings were mostly 1.6 to 3 times too large."}, "notes": ["The gradients are for atoms at rest. Vzz is the tensor's principal value of largest size. A coupling is the size of eQVzz/h, for the isotope's tabulated quadrupole moment Q (Stone, IAEA, INDC(NDS)-0833, 2021). A site's number counts its element's sites in the structure's order.", "The gradients are those of the magnetic state, whose order, uneven filling of the orbitals or slight distortion can give a site a gradient or an asymmetry that the structure's symmetry forbids. Where it makes a site's atoms differ, the largest is given. An NQR line leaves out the hyperfine field of that order, which would split it.", "The remaining notes are on the crystal's structure and ground state.", "r²SCAN+U can choose the wrong magnetic order, or give one to a crystal that really has none."], "caution": "The crystal's structure or ground state is in some doubt; see the notes after the results.", "values": {"sites": {"Ba1": {"Vzz_1e21_V_per_m2": 1.18, "asymmetry": 0.0, "isotope": "137Ba", "quadrupole_coupling_size_MHz": 6.71, "highest_NQR_line_MHz": 3.35}, "Ba2": {"Vzz_1e21_V_per_m2": 4.41, "asymmetry": 0.0, "isotope": "137Ba", "quadrupole_coupling_size_MHz": 25.1, "highest_NQR_line_MHz": 12.6}, "Fe1": {"Vzz_1e21_V_per_m2": 1.06, "asymmetry": 0.0}, "Fe2": {"Vzz_1e21_V_per_m2": -1.02, "asymmetry": 0.0}, "O1": {"Vzz_1e21_V_per_m2": -9.1, "asymmetry": 0.04, "Vzz_axis": "at right angles to c", "isotope": "17O", "quadrupole_coupling_size_MHz": 5.63, "highest_NQR_line_MHz": 1.69}, "O2": {"Vzz_1e21_V_per_m2": 12.1, "asymmetry": 0.02, "Vzz_axis": "towards a neighbouring Fe", "isotope": "17O", "quadrupole_coupling_size_MHz": 7.48, "highest_NQR_line_MHz": 2.24}}}, "structure": {"cell": {"a": 5.665, "c": 13.858}, "sites": [["Ba", "2b", 0, 0, 0.25], ["Ba", "4f", "1/3", "2/3", 0.0903], ["Fe", "2a", 0, 0, 0], ["Fe", "4f", "1/3", "2/3", 0.6554], ["O", "6h", 0.5188, 0.0376, 0.25], ["O", "12k", 0.1685, 0.337, 0.5815]], "relaxed_in": "r²SCAN+U (U = 2.5 eV on Fe)", "starting_structure": "a calculated one from the Materials Project"}, "ground_state": {"method": "r²SCAN+U", "program": "dft", "energy_above_hull_meV_per_atom": 21, "magnetic_order": "antiferromagnetic", "kind_of_order_is_decided_in_this_method": false}, "notes_on_the_results": {"notes": ["By Löwdin's projections, O1's p orbital along the axis of Vzz holds 1.78 electrons, and the two across it 1.58 each on average; O2's p orbital along the axis of Vzz holds 1.50 electrons, and the two across it 1.75 each on average. These counts move charge from anions to cations, so they compare only between sites with like neighbours, and to about 0.03 electron. In our tests such counts followed large changes of a gradient, but not always those of about 10%.", "At Ba1, Ba2, Fe1 and Fe2, a coarser mesh of k-points may change the gradient by up to a quarter, or by 0.04 × 10²¹ V/m² where it is small.", "The remaining notes are on the crystal's structure and ground state.", "The crystal lies 21 meV per atom above another structure of this formula, in space group R3m.", "The magnetic order is undecided, since the lowest states are too close to rank with confidence.", "The Fe ions lie on a symmetry axis and, by a rough count from the net moment, may have their d level partly filled, and no run started from a Jahn–Teller distortion that alternates from ion to ion. So r²SCAN+U could have missed a gap that needs such a distortion, or an order of the orbitals or charges.", "The electrons with a U may settle in several states, and this is the lowest that a search found in this cell.", "The crystal comes out as a metal with its U, which suits insulators: a U favours moments, and an order of charges or orbitals that would open a gap can be missed."]}, "run_times": {"this_property": ["r²SCAN+U single point with electric field gradients, 2 runs (30 atoms, spin-polarised): 38 s (192 k-points) and 56 s (324 k-points) on 16 vCPUs (AMD EPYC).", "r²SCAN+U single point (30 atoms, 324 k-points, spin-polarised): 81 s on 16 vCPUs (AMD EPYC).", "Together these used 47 vCPU-minutes."]}}